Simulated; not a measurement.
{"formula": "Ag2SnTe2S", "space_group": "Cmc2_1", "property": "point defect", "of": {"defect": "N on S's site"}, "method": {"name": "r²SCAN+rVV10 supercell at one k-point, searched from several starting structures in PBEsol, corrected for its size, and set against HSE06's band edges", "program": "VASP 6.6.1, with our DFT code for the band edges and the permittivity, and pydefect 0.10.1 for the correction", "known_error": "Twenty-four acceptors' levels were 0.26 eV from measured ones on average, and mostly too deep; formation energies were 0.5 eV off for Schottky and Frenkel pairs, nearly all in halides, and a like calculation of neutral oxygen vacancies was 0.8 eV off."}, "notes": ["Charges from +1 to −1 were calculated, in a supercell of 48 atoms whose images lie 10.3 Å apart. There, at one mean-value k-point, away from Γ, VASP relaxed eight defect structures with PBEsol, and then, with r²SCAN+rVV10, the best at each charge that the defect held. A relaxation stops, often at its first step in the second functional, once it is predicted to gain under 4 meV more in the first or 8 meV in the second, and that gain is counted. One that runs out of steps may have up to 50 meV left. The size correction (after Kumagai and Oba) uses a static permittivity of 12.3 to 13.9 by axis, from our DFT code's perturbation theory with r²SCAN. That functional gives this crystal a direct gap of only 0.28 eV, so the permittivity is a rough one, from a coarse k-mesh that avoids the points of high symmetry.", "Only the nearest neighbours are listed, so longer bonds may be left out.", "The remaining notes are on the crystal's structure and ground state.", "r²SCAN+rVV10 puts Cu's and Ag's filled d levels too high, so such a compound's gap is typically 0.6 to 1.1 eV too narrow, and can close."], "caution": "Some of these results are doubtful; see the notes after them.", "structure": {"cell": {"a": 13.343, "b": 7.507, "c": 7.085}, "sites": [["Ag", "8b", 0.1448, 0.1743, 0], ["Sn", "4a", 0, 0.3425, 0.4975], ["Te", "8b", 0.1694, 0.1762, 0.6142], ["S", "4a", 0, 0.3503, 0.1368]], "relaxed_in": "r²SCAN+rVV10", "starting_structure": "a calculated one from the Alexandria database"}, "values": {"stable_charges": null, "transition_levels": null, "formation_energy_with_fermi_level_at_valence_band_top_eV": null, "formation_energy_with_fermi_level_in_mid_gap_eV": null}, "ground_state": {"method": "r²SCAN+rVV10", "program": "our DFT code", "energy_above_hull_meV_per_atom": 72, "magnetic_order": "none"}, "notes_on_the_results": {"notes": ["The band edges are HSE06's, by our DFT code, 0.6 eV apart. Aligned by the mean electrostatic potential, HSE06's valence-band top lies 0.30 eV below r²SCAN+rVV10's, and its conduction-band bottom 0.14 eV above r²SCAN+rVV10's, whose gap is 0.16 eV with the supercell's settings. These values leave out spin–orbit coupling, which narrows the ground state's gap by 0.04 eV. Unless it is said below, a deep level stays put while those edges move, so its depth changes by that edge's shift.", "The defect's levels aren't settled, since at a charge of +1 the whole cell rearranged. Started from the same rearrangement, the perfect supercell gains nothing that matters in PBEsol, so the rearrangement is the defect's own, and reaches too far for this cell.", "The study goes on without counting those runs of the defect, so none of the numbers below is settled. That leaves no calculated state at a charge of +1, though one there may be stable. It may lie far lower, so any formation energy below may be far too high, and any charge beyond those that were calculated is a guess. As the Fermi level rises through the gap, the defect's charge goes from 0 to −1. (0/−1) is shallow: no deeper state of its hole was found, and a hydrogen-like model with a calculated band mass of 0.8 free-electron masses binds it by roughly 0.066 eV.", "At a charge of −1, it has 2 Sn at 2.06 Å and 2 Ag at 2.27 Å, where S had 2 Sn at 2.51 to 2.56 Å and 2 Ag at 2.53 Å, and lies 0.3 Å off the site.", "Formation energy, not settled: 2.54 eV with the Fermi level in mid-gap (2.76 eV at the valence-band top and 2.24 eV at the conduction-band bottom), under the conditions of growth that favour the defect most, with chemical potentials, counted from the elements at 0 K, of −1.03 eV for N and −0.43 eV for S, in equilibrium with N₂ gas at 1000 K and 1 bar, elemental Te, solid Ag₂Te from the Materials Project, solid SnS₂ from the Materials Project and solid AgSnTe₂ (structure by analogy). These energies put the crystal 72 meV per atom above its competing phases of other formulas, so it is taken as level with them, which narrows the chemical potentials' range or fixes them.", "At a charge of +1 at least one starting structure didn't settle, or rearranged the whole cell, and is left out."]}, "run_times": {"this_property": ["Our DFT code, r²SCAN single point, 2 runs (12 atoms): 15 s (36 k-points) and 29 s (120 k-points) on 4 vCPUs (AMD EPYC).", "Our DFT code, r²SCAN single point with band energies (12 atoms, 72 k-points, bands at 85 k-points): 23 s on 16 vCPUs (AMD EPYC).", "Our DFT code, r²SCAN single point with band energies, 2 runs (12 atoms, 72 k-points): 23 s (bands at 4 k-points) and 27 s (bands at 12 k-points) on 4 vCPUs (AMD EPYC).", "Our DFT code, HSE06 single point with band energies, 2 runs (12 atoms, 48 k-points): 3.9 min (bands at 3 k-points) and 4.5 min (bands at 4 k-points) on 16 vCPUs (AMD EPYC).", "Our DFT code, HSE06 single point (12 atoms, 48 k-points): 3.8 min on 16 vCPUs (AMD EPYC).", "Our DFT code, r²SCAN single point with band energies (12 atoms, 64 k-points, bands at 4 k-points): 20 s on 4 vCPUs (AMD EPYC).", "Our DFT code, r²SCAN DFPT permittivity and Born charges with their ground state (12 atoms, 3×3×3 k-mesh): 4.3 min on 16 vCPUs (AMD EPYC).", "Our DFT code, r²SCAN DFPT Γ-point phonons with their ground state (12 atoms, 3×3×3 k-mesh): 34 min on 16 vCPUs (AMD EPYC).", "pydefect, finite-size charge corrections, 7 runs: 3 s each on 4 vCPUs (AMD EPYC), summing to 21 s.", "Its runs, timed or not, include those on the perfect crystal, and any on an element, but not those behind its hull of competing phases."]}}